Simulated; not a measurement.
{"formula": "C4H14Cl2N2O6Zn", "space_group": "C2/c", "property": "relaxed structure and formation energy", "method": {"name": "r²SCAN+rVV10", "program": "dft", "known_error": "On molecular and organic crystals with hydrogen in our tests, none with a Hubbard U, it put 14 formation energies 0.1 eV per atom below their measured enthalpies, and made volumes 5% too small, on average. Its competing phases and elements may have used any of our builds. Put on one zero, their energies agreed within 0.13 meV per atom in nine of ten, but about one magnetic run in fifty ended in another state."}, "notes": ["The hull is built from a list of measured and predicted phases of these elements, in the same method. Most of those were relaxed by a learned potential and then loosely by DFT, which in a few left the potential's cell as it was.", "The formation energy leaves out zero-point energy, which matters with so much hydrogen, and in our tests those of compounds rich in N–H bonds lay 0.06 to 0.19 eV per atom below their measured enthalpies.", "The cohesive energy is relative to free atoms, and not to free molecules.", "An organic compound can lie far above the hull and still keep, since its bonds change only over high barriers.", "The groups are judged by their atoms' distances, and leave out bonds to metals.", "A label such as H1 counts that element's sites, in the structure's order.", "The formation energy is relative to N₂ molecules, H₂ molecules, hcp Zn, graphite, O₂ molecules and Cl₂ molecules.", "Our list of phases has no other structure of this formula, so none was compared.", "In a crystal of molecules, the gap in r²SCAN+rVV10 was typically 35 to 45% narrower than by G₀W₀ in our tests."], "structure": {"cell": {"a": 14.216, "b": 6.828, "c": 12.577, "beta": 118.3}, "sites": [["N", "8f", 0.157, 0.232, 0.131], ["H", "8f", 0.0042, 0.1881, -0.0152], ["H", "8f", 0.0216, 0.0987, 0.1255], ["H", "8f", 0.1772, 0.3307, 0.0838], ["H", "8f", 0.1878, 0.0963, 0.1254], ["H", "8f", 0.1943, 0.2759, 0.2214], ["H", "8f", 0.1909, 0.2387, 0.567], ["H", "8f", 0.2061, 0.3848, 0.3952], ["Zn", "4e", 0, 0.7182, 0.25], ["C", "8f", 0.0091, 0.4014, 0.3983], ["C", "8f", 0.0403, 0.2188, 0.0811], ["O", "8f", 0.0549, 0.4749, 0.6761], ["O", "8f", 0.1086, 0.4158, 0.4539], ["O", "8f", 0.2385, 0.1441, 0.6275], ["Cl", "8f", 0.1362, 0.0849, 0.8632]], "relaxed_in": "r²SCAN+rVV10", "before_relaxation": {"source": "a measured one from the Crystallography Open Database", "space_group": "C2/c", "cell": {"a": 14.417, "b": 6.907, "c": 12.953, "beta": 117.94}, "sites": [["N", "8f", 0.1583, 0.2435, 0.1317], ["H", "8f", 0.013, 0.1935, 0.0023], ["H", "8f", 0.0307, 0.112, 0.1231], ["H", "8f", 0.1708, 0.329, 0.0904], ["H", "8f", 0.1834, 0.143, 0.1258], ["H", "8f", 0.1901, 0.277, 0.2076], ["H", "8f", 0.1962, 0.214, 0.577], ["H", "8f", 0.218, 0.382, 0.3885], ["Zn", "4e", 0, 0.7109, 0.25], ["C", "8f", 0.0074, 0.3993, 0.3967], ["C", "8f", 0.0443, 0.2215, 0.0853], ["O", "8f", 0.0532, 0.4774, 0.6753], ["O", "8f", 0.1044, 0.4098, 0.4523], ["O", "8f", 0.2386, 0.1381, 0.6277], ["Cl", "8f", 0.1332, 0.0962, 0.8635]]}}, "values": {"formation_energy_eV_per_atom": -0.826, "energy_above_hull_meV_per_atom": 77, "cohesive_energy_eV_per_atom": 4.09, "band_gap_eV": 5.07, "gap_is_direct": false, "least_direct_gap_eV": 5.12, "density_g_per_cm3": 1.99, "volume_Å3_per_atom": 9.27, "magnetic_order": "none", "covalent_groups_of_non_metals_per_formula_unit": {"C2H5NO2": 2, "H2O": 2}, "dimensions_of_bonding": 0, "is_polar": false, "nearest_neighbours_Å": {"H–O": 0.98, "N–H": 1.03, "H–C": 1.09, "C–O": 1.25, "Zn–O": 1.97, "Zn–Cl": 2.23}, "neighbours": {"N": "3 H (1 at 1.03 and 2 at 1.04 Å) and 1 C at 1.47 Å", "H1 and H2": "1 C at 1.09 Å", "H3": "1 N at 1.03 Å, facing 1 O at 2.26 Å (N–H···O 141°)", "H4 and H5": "1 N at 1.04 Å, facing 1 O at 1.76 to 1.79 Å (N–H···O 174 to 177°)", "H6 and H7": "1 O at 0.98 Å, facing 1 O at 1.81 to 1.87 Å (O–H···O 173 to 177°)", "Zn": "2 O at 1.97 Å (96° apart) and 2 Cl at 2.23 Å [ZnO₂Cl₂ tetrahedron, angles 96 to 121°]", "C1": "2 O at 1.25 and 1.27 Å (126° apart) and 1 C at 1.51 Å", "C2": "2 H at 1.09 Å (109° apart), 1 N at 1.47 Å and 1 C at 1.51 Å (N–C–C 113°)", "O1": "1 C at 1.27 Å and 1 Zn at 1.97 Å (C–O–Zn 119°)", "O2": "1 C at 1.25 Å", "O3": "2 H at 0.98 Å (105° apart)", "Cl": "1 Zn at 2.23 Å"}, "lowest_mixture_of_other_formulas": [{"formula": "NH4Cl", "space_group": "P-43m", "share_of_atoms": 0.414, "formation_energy_eV_per_atom": -0.706, "structure_is_from": "the Materials Project"}, {"formula": "H2O", "space_group": "R-3", "share_of_atoms": 0.31, "formation_energy_eV_per_atom": -1.067, "structure_is_from": "the Materials Project"}, {"formula": "ZnCO3", "space_group": "R-3c", "share_of_atoms": 0.172, "formation_energy_eV_per_atom": -1.623, "structure_is_from": "the Materials Project"}, {"formula": "C", "share_of_atoms": 0.103}], "energy_above_that_mixture_meV_per_atom": 77}, "measured": ["Measured at an unlisted temperature: a = 14.417 Å, b = 6.907 Å, c = 12.953 Å and β = 117.94° (Acta Crystallographica E, 2007; COD 2215252). The relaxed volume is 5.7% smaller. In the measured cell, the relaxed fractional coordinates put every atom but H within 0.09 Å of its measured place, and every H within 0.33 Å. A measured place of H is often rough, above all where it was found with X-rays, which hardly see H and put it too near the atom that it is bonded to.", "Measured: volume 9.82 Å³/atom (293 K, diffraction)."], "notes_on_the_results": {"notes": ["DFT reaches this structure both by itself and after a learned potential has taken the relaxation's first steps. No distortion of lower symmetry was looked for, except any that an order of spins or orbitals brings, so the crystal may be unstable against one.", "Its volume ends 6% smaller than in the measured structure from which it began. The calculation leaves out thermal and zero-point expansion.", "The strongest bonds, judged by their lengths, form separate ZnC₄O₄N₂H₁₀Cl₂ and H₂O groups, and the shortest contact between those is H–O at 1.76 Å. Between atoms other than H it is O–O at 2.79 Å.", "The relaxed crystal is itself among the listed phases, and the Materials Project or the COD lists a sample in its space group.", "No moments survive from a start with parallel spins.", "The band gap is indirect, from the zone-boundary point k = (1, 0, 0) to the zone-boundary point k = (0.5, 0.5, 0). The least direct gap lies at a point near k = (0.17, 0.5, −0.06). Here k is in the reciprocal axes of the conventional cell."]}, "run_times": {"relaxation_and_ground_state": ["The learned potential PET-MAD, first guess at the structure, which DFT may not use (58 atoms): 27 s on 4 vCPUs (AMD EPYC).", "r²SCAN+rVV10 single point, 2 runs (58 atoms, 24 k-points, spin-polarised): 7 to 10 s each on 16 vCPUs.", "r²SCAN+rVV10 relaxation, 4 runs (58 atoms): from 10 s (12 k-points, 9 steps) to 35 s (24 k-points, 12 steps) on 16 vCPUs, summing to 74 s.", "r²SCAN+rVV10 single point with band energies, 3 runs (58 atoms, 24 k-points): from 6 s (bands at 15 k-points) to 20 s (bands at 56 k-points) on 16 vCPUs, summing to 38 s.", "Together these used 36 vCPU-minutes."]}}